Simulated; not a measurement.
{"formula": "K3SmAs2S8", "space_group": "C2/c", "property": "an insulator's band gap by Slater's half-occupation idea, a semilocal stand-in for GW", "method": {"name": "the DFT-1/2 method, starting from the crystal as relaxed in r²SCAN+rVV10", "program": "VASP 6.6.1; Quantum ESPRESSO 7.5 for the free atoms' tabulated potentials", "run_in": "PBEsol-1/2", "in_general": "Ferreira, Marques and Teles's method (2008) adds to PBEsol the change in an atom's potential on losing half an electron, cut off to give the widest gap. It is self-consistent, without spin–orbit coupling. Against Tran and Blaha's measured gaps (2017), ours average 0.3 eV too wide for 32 semiconductors (at worst 1.0), and too narrow for five wide-gap oxides (0.5), seven wide-gap halides (1.0), and copper(I) oxide and halides (0.9). Quantum ESPRESSO's atomic code gives that change in the potential, and VASP the levels. Our own scripts trim the change, add it to the PAW data, choose the shells and radii, and find the band edges.", "caveats": ["Its base functional and its rule for d shells were kept here partly because the alternatives overshot measured gaps further, and this crystal may have been among those compared.", "Our PAW files hold the 4f electrons of Sm in the core, as those of a trivalent ion, so its 4f moments and levels are left out unless a method treats that shell by name."]}, "caution": "Some of these results are doubtful; see the notes after them.", "structure": {"cell": {"a": 10.365, "b": 18.595, "c": 8.753, "beta": 116.46}, "sites": [["K", "4a", 0, 0, 0], ["K", "4e", 0, 0.2362, 0.25], ["K", "4e", 0, 0.4957, 0.25], ["Sm", "4e", 0, 0.7435, 0.25], ["As", "8f", 0.219, 0.3785, 0.1047], ["S", "8f", 0.0118, 0.3576, 0.5161], ["S", "8f", 0.1833, 0.1755, 0.6488], ["S", "8f", 0.2005, 0.1714, 0.0618], ["S", "8f", 0.2456, 0.0085, 0.872]], "relaxed_in": "r²SCAN+rVV10", "starting_structure": "a measured one from the Crystallography Open Database"}, "values": {"band_gap_in_PBEsol-1/2_in_eV": 2.46, "excess_of_the_least_direct_gap_over_the_band_gap_in_PBEsol-1/2_in_eV": 0.1}, "notes_on_the_results": {"notes": ["Band gap in PBEsol-1/2, by VASP, on the structure that r²SCAN+rVV10 gave: 2.46 eV, indirect, from the zone-boundary point k = (0, 1, 0) to Γ. The least direct gap is 2.56 eV, at the zone-boundary point k = (0, 1, 0). Here k is in the reciprocal axes of the conventional cell.", "In plain PBEsol, the valence top's projection on the atoms' orbitals is 96% S p. Half an electron was taken from S 3p.", "The radius was scanned on a coarser k-mesh, where plain PBEsol gives a gap of 1.64 eV. With S 3p's potential cut off at 1.57, 1.83 and 2.14 Å, the gap is 2.35, 2.46 and 2.33 eV, so 1.82 Å was taken, at the peak of a curve through those.", "With the correction, the projection is 98% S p at the valence top, and 53% S p and 29% As s at the conduction bottom. Both edges have much S p in them. The correction lowers all of a shell's orbitals alike, so the method is unreliable for such a gap.", "Band gap in r²SCAN+rVV10 itself, by our DFT code in the ground state: 2.00 eV, indirect, from the zone-boundary point k = (0, 1, 0) to Γ."], "on_the_method": {"caveats": ["With the correction, the projection is 98% S p at the valence top, and 53% S p and 29% As s at the conduction bottom. Both edges have much S p in them. The correction lowers all of a shell's orbitals alike, so the method is unreliable for such a gap."]}}, "run_times": {"this_calculation": ["VASP, PBEsol-1/2 ground state and band-edge search, with the coarser runs that choose the correction (28 atoms, 16 k-points): 22 min on 16 vCPUs (AMD EPYC)."]}}